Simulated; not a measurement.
{"formula": "Sc2TeSe2", "space_group": "Immm", "property": "Seebeck coefficient against doping and temperature", "of": {"carriers": "electrons"}, "method": {"name": "Boltzmann equation at a constant relaxation time, on HSE06's bands with spin–orbit coupling, as our own script fitted them to its levels and r²SCAN's", "program": "The DFT code and BoltzTraP2 26.3.1", "known_error": "In our tests on 16 doped crystals with gaps under 1 eV in r²SCAN, it missed 66 measured coefficients by 20 μV/K in the median, and nine in ten by under 70."}, "notes": ["Each mass is that of one parabolic band with as many electrons and the same conductivity or Seebeck coefficient.", "The values without an axis are for grains of all orientations side by side.", "While one sign of carrier conducts, the coefficient depends on how the relaxation time changes with energy, and not on its length. The second set of values has scattering in proportion to the density of states, which in doped crystals missed measurements by more, nearly always falling short, and sometimes had the wrong sign.", "The highest power factor is sought among the dopings of 10¹⁷ to 10²¹ per cm³ that give the coefficient the carriers' own sign, and leave the Fermi level within 0.5 eV of the gap.", "Doping only moves the Fermi level in the static crystal's bands, which is crude at 10²¹ per cm³. Phonon drag and polarons are left out, and whether the crystal can be so doped or so heated isn't calculated.", "The remaining notes are on the crystal's structure and ground state.", "Without spin–orbit coupling, a narrow gap in r²SCAN+rVV10 of a compound of Sb, Te, Hg or Tl can be too wide as well as too narrow.", "With spin–orbit coupling a gap in r²SCAN+rVV10 is usually too narrow, so it needn't be nearer the real one than the gap without."], "structure": {"cell": {"a": 3.96, "b": 5.354, "c": 12.522}, "sites": [["Sc", "4i", 0, 0, 0.1687], ["Te", "2b", 0, 0.5, 0.5], ["Se", "4j", 0.5, 0, 0.3142]], "relaxed_in": "r²SCAN+rVV10", "starting_structure": "a calculated one, made by putting other elements into a structure from the Materials Project or the Crystallography Open Database and relaxing it with the learned potential PET-OMat"}, "values": {"net_doping_per_cm3": [1e+18, 1e+19, 1e+20, 1e+21], "seebeck_coefficient_microvolt_per_K": {"300 K": [-514, -321, -160, -44], "600 K": [-629, -432, -243, -86], "900 K": [-682, -489, -294, -122]}, "seebeck_coefficient_with_scattering_by_density_of_states_microvolt_per_K": {"300 K": [-419, -227, -84, -30], "600 K": [-547, -351, -176, -52], "900 K": [-582, -420, -232, -74]}, "seebeck_coefficient_by_axis_microvolt_per_K": {"a": {"300 K": [-533, -340, -173, -53], "600 K": [-648, -451, -260, -101], "900 K": [-698, -509, -314, -138]}, "b": {"300 K": [-516, -324, -162, -43], "600 K": [-632, -435, -245, -83], "900 K": [-684, -489, -294, -118]}, "c": {"300 K": [-500, -308, -147, -34], "600 K": [-611, -414, -225, -72], "900 K": [-662, -468, -274, -106]}}, "conductivity_over_relaxation_time_1e18_per_ohm_m_s": {"300 K": [0.054, 0.53, 5.0, 43], "600 K": [0.048, 0.48, 4.7, 42], "900 K": [0.045, 0.45, 4.4, 41]}, "conductivity_over_relaxation_time_by_axis_1e18_per_ohm_m_s": {"a": {"300 K": [0.039, 0.39, 4.0, 43], "600 K": [0.041, 0.41, 4.1, 44], "900 K": [0.042, 0.42, 4.2, 44]}, "b": {"300 K": [0.058, 0.58, 5.4, 49], "600 K": [0.053, 0.53, 5.2, 48], "900 K": [0.05, 0.5, 4.9, 45]}, "c": {"300 K": [0.065, 0.63, 5.5, 36], "600 K": [0.05, 0.5, 4.7, 35], "900 K": [0.043, 0.43, 4.2, 33]}}, "undoped_seebeck_coefficient_microvolt_per_K": {"600 K": 250, "900 K": 118}, "undoped_seebeck_coefficient_with_scattering_by_density_of_states_microvolt_per_K": {"600 K": 885, "900 K": 576}, "undoped_seebeck_coefficient_by_axis_microvolt_per_K": {"a": {"600 K": 578, "900 K": 315}, "b": {"600 K": -134, "900 K": -175}, "c": {"600 K": 54, "900 K": 74}}, "undoped_conductivity_over_relaxation_time_1e18_per_ohm_m_s": {"600 K": 6.1e-05, "900 K": 0.005}, "undoped_conductivity_over_relaxation_time_by_axis_1e18_per_ohm_m_s": {"a": {"600 K": 8.6e-05, "900 K": 0.0068}, "b": {"600 K": 4.7e-05, "900 K": 0.0039}, "c": {"600 K": 5.2e-05, "900 K": 0.0044}}, "undoped_carriers_of_each_sign_per_cm3": {"600 K": 450000000000000.0, "900 K": 4.3e+16}, "fermi_level_above_the_conduction_band_bottom_eV": {"300 K": [-0.08, -0.02, 0.06, 0.25], "600 K": [-0.23, -0.11, 0.02, 0.24], "900 K": [-0.41, -0.23, -0.04, 0.22]}, "conductivity_mass_in_electron_masses": {"300 K": [0.52, 0.53, 0.56, 0.66], "600 K": [0.59, 0.59, 0.6, 0.67], "900 K": [0.63, 0.63, 0.64, 0.69]}, "seebeck_mass_in_electron_masses": {"300 K": [1.2, 1.2, 1.4, 1.5], "600 K": [1.4, 1.4, 1.5, 1.5], "900 K": [1.5, 1.5, 1.5, 1.5]}, "highest_power_factor_over_relaxation_time_1e10_W_per_m_K2_s": {"300 K": 14, "600 K": 35, "900 K": 62}, "doping_at_that_power_factor_per_cm3": {"300 K": 2e+20, "600 K": 4e+20, "900 K": 7e+20}, "seebeck_coefficient_at_that_power_factor_microvolt_per_K": {"300 K": -122, "600 K": -141, "900 K": -142}, "gap_of_these_bands_eV": 1.16}, "ground_state": {"method": "r²SCAN+rVV10", "program": "dft", "energy_above_hull_meV_per_atom": 33, "magnetic_order": "none"}, "notes_on_the_results": {"notes": ["The bands are r²SCAN's, corrected by a fit to HSE06's own levels at 54 k-points. Near the edges the fit misses a point that is left out of it by about 2 meV, on average.", "The bands have a gap of 1.16 eV, against a gap of 0.76 eV in r²SCAN with spin–orbit coupling.", "Within 0.3 eV of their bottom, the conduction bands have minima at a point near k = (0.31, 0, 1) (2 valleys), at the zone-boundary point k = (0.5, 0, 0.5) (2 valleys, 0.05 eV higher) and at the zone-boundary point k = (0, 0, 1) (one valley, 0.12 eV higher). Here k is in the reciprocal axes of the conventional cell. Valleys with a barrier of under 15 meV between them count as one. Where two bands cross, the interpolation can make the crossing look like a valley.", "The sums count the calculated bands' states within 1.2 eV of the band edges, with BoltzTraP2's limit on the Fermi function's argument (fd._FD_XMAX) set to 60. For the second set, our script finds the mean squared velocity at each energy in bins of 0.005 meV, on up to eight randomly shifted k-meshes.", "BoltzTraP2 interpolated the bands from 364 k-points that symmetry leaves distinct, and misses further points near the edges by about 1 meV. As a check, the sums were repeated with those further points in the interpolation, with other random shifts. That changes the given tables of Seebeck coefficients and conductivities by 1% or less, with a coefficient's size taken as at least 86 μV/K and at most 500.", "At 900 K and light doping, the undoped crystal's own electrons and holes shrink the second set's values. Those values then hang on the gap.", "The undoped values hang on the gap, and the coefficient above all on the assumption that electrons and holes have the same relaxation time. At 600 and 900 K they hold only for a perfect crystal, since a real one's defects can outnumber so few carriers. At 300 K so few carriers cross the gap that they aren't given."]}, "run_times": {"this_property": ["r²SCAN single point, 2 runs (5 atoms): 7 s (72 k-points) and 12 s (320 k-points) on 4 vCPUs (AMD EPYC).", "r²SCAN single point with band energies, 2 runs (5 atoms, 72 k-points): 8 s (bands at 28 k-points) and 10 s (bands at 78 k-points) on 4 vCPUs (AMD EPYC).", "r²SCAN+SOC single point with band energies, 3 runs (5 atoms, 72 k-points): from 11 s (bands at 65 k-points) to 17 s (bands at 148 k-points) on 16 vCPUs (AMD EPYC), summing to 44 s.", "r²SCAN+SOC single point with band energies, 3 runs (5 atoms, 72 k-points): from 15 s (bands at 15 k-points) to 26 s (bands at 20 k-points) on 4 vCPUs (AMD EPYC), summing to 56 s.", "Gaussian-process model of a hybrid's correction to the bands, 3 runs: 2 s each on 4 vCPUs (AMD EPYC), summing to 6 s.", "HSE06+SOC single point with band energies, 2 runs (5 atoms, 48 k-points, light settings): 78 s (bands at 17 k-points) and 93 s (bands at 22 k-points) on 16 vCPUs (AMD EPYC).", "BoltzTraP2, band interpolation and Boltzmann transport, 2 runs (5 atoms, 7 bands): 16 s (364 irreducible k-points) and 17 s (404 irreducible k-points) on 4 vCPUs (AMD EPYC).", "BoltzTraP2, band interpolation and search for valleys (5 atoms, 7 bands, 364 irreducible k-points): 5 s on 4 vCPUs (AMD EPYC).", "Together these used 66 vCPU-minutes."]}}